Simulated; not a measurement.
{"formula": "KFeP2S7", "space_group": "C2", "property": "band gap", "method": {"name": "HSE06, without phonons or spin–orbit coupling", "program": "dft", "known_error": "In our tests on 44 magnetic insulators of 3d metals, HSE06 missed the measured gap, mostly an edge of absorption, by 0.7 eV on average, and was usually too wide."}, "notes": ["Whether the gap is direct is judged in the zone of the magnetic cell, which is twice as large as the crystal's primitive cell and folds its bands.", "HSE06 can open a false gap in a magnetic chalcogenide, pnictide or intermetallic compound of V, Cr, Fe, Co or Ni that is really a metal, or make a real gap far too wide: in one of our tests three times the measured one.", "The remaining notes are on the crystal's structure and ground state.", "r²SCAN can choose the wrong magnetic order, or give one to a crystal that really has none."], "structure": {"cell": {"a": 8.608, "b": 9.766, "c": 6.411, "beta": 97.9}, "sites": [["K", "2a", 0, 0, 0], ["Fe", "2b", 0, 0.6014, 0.5], ["P", "4c", 0.201, 0.2537, 0.5788], ["S", "2b", 0, 0.124, 0.5], ["S", "4c", 0.145, 0.4241, 0.7282], ["S", "4c", 0.1615, 0.6299, 0.2198], ["S", "4c", 0.1896, 0.7725, 0.6779]], "relaxed_in": "r²SCAN", "starting_structure": "a calculated one from the Alexandria database"}, "values": {"band_gap_eV": 2.12, "gap_type": "indirect", "least_direct_gap_eV": 2.2}, "ground_state": {"method": "r²SCAN", "program": "dft", "energy_above_hull_meV_per_atom": 0, "band_gap_eV": 0.82, "magnetic_order": "antiferromagnetic"}, "run_times": {"this_property": ["HSE06 single point with band energies (22 atoms, 16 k-points, bands at 4 k-points, spin-polarised): 50 s on 16 vCPUs (AMD EPYC)."]}}